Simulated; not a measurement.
{"formula": "Hf2TiNi3PdAs4", "space_group": "Pm", "property": "Bader charges", "method": {"name": "r²SCAN, with Bader's analysis of the density", "program": "our DFT code", "known_error": "In our tests on over 100 crystals, our DFT code's and VASP's mean charges of an element differed by 0.01 e in the median, and by about 0.3 e at most, in perchlorates, where our DFT code's match a calculation with all the electrons."}, "notes": ["Sites are numbered by element in the order of the structure's list, and are given only where an element's atoms differ by 0.05 e or more.", "A Bader charge is not an oxidation state: in a salt it's usually smaller, and in an alloy it also counts how the atoms share the space.", "Our own script averages the atoms' charges, and gives any maximum of the density on a bond between two like atoms of a non-metal or metalloid to those atoms.", "Electrons between the atoms, as in an electride, count as an atom's unless the density has a maximum there.", "The values leave out spin–orbit coupling."], "values": {"mean_charges_e": {"Hf": 1.68, "Ti": 1.47, "Ni": -0.18, "Pd": -0.6, "As": -0.92}, "charges_of_unlike_sites_e": {"Ni1": -0.21, "Ni2": -0.07, "Ni3": -0.26, "As1": -0.75, "As2": -0.81, "As3": -0.93, "As4": -1.19}, "mean_basin_volumes_Å3": {"Hf": 13.5, "Ti": 10.4, "Ni": 12.7, "Pd": 17.7, "As": 20.4}}, "structure": {"cell": {"a": 6.438, "b": 3.779, "c": 7.186, "beta": 90.76}, "sites": [["Hf", "1a", 0, 0, 0], ["Hf", "1a", 0.4945, 0, 0.8528], ["Ti", "1b", 0.557, 0.5, 0.4761], ["Ni", "1a", 0.4183, 0, 0.225], ["Ni", "1a", 0.8826, 0, 0.6163], ["Ni", "1b", 0.6644, 0.5, 0.1098], ["Pd", "1b", 0.1766, 0.5, 0.7262], ["As", "1a", 0.2741, 0, 0.519], ["As", "1a", 0.7867, 0, 0.3031], ["As", "1b", 0.2844, 0.5, 0.0778], ["As", "1b", 0.7814, 0.5, 0.789]], "relaxed_in": "r²SCAN", "starting_structure": "a calculated one from the Open Quantum Materials Database"}, "ground_state": {"method": "r²SCAN", "program": "our DFT code", "energy_above_hull_meV_per_atom": 33, "magnetic_order": "none"}, "run_times": {"this_property": ["Our DFT code, r²SCAN single point with Bader charges (11 atoms, 512 k-points): 70 s on 16 vCPUs (Intel Xeon)."]}}